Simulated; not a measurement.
{"formula": "Y3Ag4Al2", "space_group": "C2/m", "property": "relaxed structure and formation energy", "method": {"name": "r²SCAN", "program": "dft", "known_error": "On alloys and other crystals with few anions or none in our tests, it missed measured formation enthalpies by 0.05 eV per atom and volumes by 1.5% on average. Its competing phases and elements may have used any of our builds. Put on one zero, their energies agreed within 0.13 meV per atom in nine of ten, but about one magnetic run in fifty ended in another state."}, "notes": ["A learned potential took the relaxation's first steps, and DFT finished it. No distortion of lower symmetry was looked for, except any that an order of spins or orbitals brings, so the crystal may be unstable against one.", "The hull is built from a list of measured and predicted phases of these elements, in the same method. Most of those were relaxed by a learned potential and then loosely by DFT, which in a few left the potential's cell as it was.", "In our tests the cohesive energies of 22 transition metals missed by 0.4 eV per atom on average, and a compound carries its elements' errors in proportion.", "The states at the Fermi level are averaged over about 0.1 eV.", "A label such as Y1 counts that element's sites, in the structure's order.", "The formation energy is relative to hcp Y (ferromagnetic in r²SCAN, unlike the real metal; the moments lower that metal by about 40 meV per Y atom), fcc Ag and fcc Al.", "Our list of phases has no other structure of this formula, so none was compared."], "values": {"formation_energy_eV_per_atom": -0.375, "energy_above_hull_meV_per_atom": 43, "cohesive_energy_eV_per_atom": 3.82, "band_gap_eV": 0.0, "states_at_fermi_level_per_eV_per_atom": 0.58, "unenhanced_sommerfeld_coefficient_mJ_per_K2_per_mol_of_atoms": 1.37, "density_g_per_cm3": 6.38, "volume_Å3_per_atom": 21.77, "magnetic_order": "none", "dimensions_of_bonding": 3, "is_polar": false, "nearest_neighbours_Å": {"Ag–Al": 2.61, "Y–Ag": 3.09}, "neighbours": {"Y1": "8 Ag (4 at 3.15, 2 at 3.30 and 2 at 3.34 Å), 4 Al at 3.38 Å and 2 Y at 3.61 Å", "Y2": "8 Ag at 3.09 to 3.29 Å, 4 Al (1 at 3.17, 2 at 3.20 and 1 at 3.22 Å) and 2 Y at 3.45 and 3.61 Å", "Ag1": "3 Al (2 at 2.62 and 1 at 2.93 Å), 1 Ag at 2.88 Å and 6 Y at 3.16 to 3.30 Å", "Ag2": "1 Al at 2.61 Å, 2 Ag at 2.78 Å and 6 Y (3 at 3.09, 2 at 3.15 and 1 at 3.34 Å)", "Al": "4 Ag (1 at 2.61, 2 at 2.62 and 1 at 2.93 Å) and 6 Y at 3.17 to 3.38 Å"}, "shortest_distances_of_other_pairs_Å": {"Al–Al": 3.9}, "lowest_mixture_of_other_formulas": [{"formula": "YAgAl", "space_group": "Imm2", "share_of_atoms": 0.667, "formation_energy_eV_per_atom": -0.469, "structure_is_by_analogy": true}, {"formula": "YAg2", "space_group": "I4/mmm", "share_of_atoms": 0.333, "formation_energy_eV_per_atom": -0.315, "structure_is_from": "the Materials Project"}], "energy_above_that_mixture_meV_per_atom": 43}, "structure": {"cell": {"a": 10.795, "b": 4.588, "c": 8.749, "beta": 115.29}, "sites": [["Y", "2a", 0, 0, 0], ["Y", "4i", 0.3496, 0, 0.3172], ["Ag", "4i", 0.0849, 0, 0.4104], ["Ag", "4i", 0.2841, 0, 0.9368], ["Al", "4i", 0.3596, 0, 0.6899]], "relaxed_in": "r²SCAN", "before_relaxation": {"source": "a calculated one from the Alexandria database", "space_group": "C2/m", "cell": {"a": 10.827, "b": 4.629, "c": 8.803, "beta": 115.54}, "sites": [["Y", "2a", 0, 0, 0], ["Y", "4i", 0.349, 0, 0.3184], ["Ag", "4i", 0.0838, 0, 0.4084], ["Ag", "4i", 0.2853, 0, 0.9375], ["Al", "4i", 0.3617, 0, 0.6919]]}}, "notes_on_the_results": {"notes": ["No lower state came from starting with parallel or opposed spins."]}, "run_times": {"relaxation_and_ground_state": ["The learned potential PET-MAD, first guess at the structure, which DFT may not use (9 atoms): 12 s on 4 vCPUs (AMD EPYC).", "r²SCAN single point, 3 runs (9 atoms): from 12 s (192 k-points, light settings) to 18 s (60 k-points, spin-polarised) on 4 vCPUs (AMD EPYC), summing to 44 s.", "r²SCAN single point, 9 runs: from 8 s to 26 s (both of those: 9 atoms, 192 k-points, spin-polarised, light settings) on 16 vCPUs, summing to 2.2 min.", "r²SCAN relaxation (9 atoms, 192 k-points, 5 steps): 14 s on 16 vCPUs (AMD EPYC).", "r²SCAN single point with band energies (9 atoms, 240 k-points, bands at 315 k-points): 18 s on 16 vCPUs (AMD EPYC).", "Together these used 47 vCPU-minutes."]}}